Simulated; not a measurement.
{"formula": "Ni5PtTe12", "space_group": "C2/m", "property": "orbital make-up of the electronic states", "method": {"name": "r²SCAN+rVV10, with Löwdin's projections of the states", "program": "our DFT code", "known_error": "In our tests on 61 crystals, our DFT code and VASP agreed within 0.05 eV on a centre and 1 point on a share nine times in ten, but another choice of orbitals often changes a share by 10 to 60% of itself, and typically moves a centre by 0.1 eV, or by 0.3 for an early metal's d and 0.7 for a metal's p."}, "notes": ["Our DFT code projects the states on free atoms' orbitals, made orthogonal by Löwdin's method, and our own script averages over energy, so counts and shares are approximate.", "A shell's centre is the mean energy of the middle 80% of its filled states, over all its element's atoms, and its marks are the means around their 10% and 90% points. Its count includes its share of the bonds, so a formally empty shell has one too.", "Energies are from the Fermi level, and states are counted down to −12 eV, or −17 for Te 5s and Te 5p. A shell may have gaps between its marks, so its centre is a mean and needn't be a level. Weight in a distant band can pull a mark far out, and the centre too.", "Densities of states are of both spins, and are converged to about 5%, except beside narrow peaks and in dips. Those at the Fermi level are averaged over about 0.1 eV, so beside a steep edge they take in its tail.", "The rest of the states lies in shells that aren't named, such as most elements' outer s, or in no orbital, as between the atoms. Most metals' empty p shells aren't projected on, so their neighbours' counts and shares take in part of that weight.", "These states are calculated without spin–orbit coupling, which would split Pt 5d and Te 5p."], "values": {"filled_shells": {"Ni 3d": {"electrons_per_atom": 8.8, "centre_eV": -2.66, "lower_mark_eV": -4.1, "upper_mark_eV": -1.6}, "Pt 5d": {"electrons_per_atom": 8.8, "centre_eV": -4.33, "lower_mark_eV": -6.0, "upper_mark_eV": -2.3}, "Te 5s": {"electrons_per_atom": 1.9, "centre_eV": -11.82, "lower_mark_eV": -13.2, "upper_mark_eV": -7.6}, "Te 5p": {"electrons_per_atom": 4.2, "centre_eV": -3.59, "lower_mark_eV": -6.1, "upper_mark_eV": -1.0}}, "states_at_the_fermi_level_per_eV_per_atom": 0.46, "mean_states_per_eV_per_atom_in_ranges_from_the_fermi_level": {"−1.5 to 0 eV": 0.46, "−0.3 to 0 eV": 0.4, "0 to 0.3 eV": 0.53, "0 to 1.5 eV": 0.69}, "shares_at_the_fermi_level_percent": {"Te 5p": 62, "Ni 3d": 29, "Te 5s": 3, "Pt 5d": 2, "the rest": 4}, "states_at_the_fermi_level_per_eV_per_atom_of_its_element": {"Ni 3d": 0.48, "Pt 5d": 0.16, "Te 5s": 0.019, "Te 5p": 0.43}}, "structure": {"cell": {"a": 6.658, "b": 11.548, "c": 11.338, "beta": 101.16}, "sites": [["Ni", "2a", 0, 0, 0], ["Ni", "4g", 0, 0.333, 0], ["Ni", "4h", 0, 0.1668, 0.5], ["Pt", "2d", 0, 0.5, 0.5], ["Te", "4i", 0.113, 0, 0.3792], ["Te", "4i", 0.2961, 0, 0.8829], ["Te", "8j", 0.1332, 0.3267, 0.3789], ["Te", "8j", 0.2057, 0.1662, 0.118]], "relaxed_in": "r²SCAN+rVV10", "starting_structure": "a calculated one from the Alexandria database"}, "ground_state": {"method": "r²SCAN+rVV10", "program": "our DFT code", "energy_above_hull_meV_per_atom": 12, "magnetic_order": "none"}, "notes_on_the_results": {"notes": ["Within 1.5 eV of the Fermi level the density of states, per eV and atom and averaged over about 0.1 eV, is highest (0.93) at the lower end of that range. Within 1.5 eV of the Fermi level it is lowest (0.31) at −0.45 eV."]}, "run_times": {"this_property": ["Our DFT code, r²SCAN+rVV10 single point with density of states (18 atoms, 144 k-points, 864-point k-mesh for the density of states): 3.1 min on 16 vCPUs (Intel Xeon)."]}}